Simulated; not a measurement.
{"formula": "Sc2Ir6P", "space_group": "Fm-3m", "property": "orbital make-up of the electronic states", "method": {"name": "r²SCAN, with Löwdin's projections of the states", "program": "our DFT code", "known_error": "In our tests on 61 crystals, our DFT code and VASP agreed within 0.05 eV on a centre and 1 point on a share nine times in ten, but another choice of orbitals often changes a share by 10 to 60% of itself, and typically moves a centre by 0.1 eV, or by 0.3 for an early metal's d and 0.7 for a metal's p."}, "notes": ["Our DFT code projects the states on free atoms' orbitals, made orthogonal by Löwdin's method, and our own script averages over energy, so counts and shares are approximate.", "A shell's centre is the mean energy of the middle 80% of its filled states, over all its element's atoms, and its marks are the means around their 10% and 90% points. Its count includes its share of the bonds, so a formally empty shell has one too.", "Energies are from the Fermi level, and states are counted down to −12 eV, or −17 for Sc 3d and P 3p. A shell may have gaps between its marks, so its centre is a mean and needn't be a level. Weight in a distant band can pull a mark far out, and the centre too.", "Densities of states are of both spins, and are converged to about 5%, except beside narrow peaks and in dips. Those at the Fermi level are averaged over about 0.1 eV, so beside a steep edge they take in its tail.", "The rest of the states lies in shells that aren't named, such as most elements' outer s, or in no orbital, as between the atoms. Most metals' empty p shells aren't projected on, so their neighbours' counts and shares take in part of that weight.", "The d shell of Sc is wide enough to take in part of the neighbours' states, so its weight in the filled states and at the Fermi level can be too high.", "These states are calculated without spin–orbit coupling, which would split Ir 5d."], "structure": {"cell": {"a": 8.229}, "sites": [["Sc", "8c", 0.25, 0.25, 0.25], ["Ir", "24e", 0.2677, 0, 0], ["P", "4a", 0, 0, 0]], "relaxed_in": "r²SCAN", "starting_structure": "a calculated one from the Alexandria database"}, "values": {"filled_shells": {"Sc 3d": {"electrons_per_atom": 1.8, "centre_eV": -2.84, "lower_mark_eV": -5.6, "upper_mark_eV": -0.9}, "Ir 5d": {"electrons_per_atom": 8.0, "centre_eV": -3.37, "lower_mark_eV": -5.8, "upper_mark_eV": -1.2}, "P 3p": {"electrons_per_atom": 3.4, "centre_eV": -6.97, "lower_mark_eV": -8.7, "upper_mark_eV": -2.7}}, "states_at_the_fermi_level_per_eV_per_atom": 0.42, "mean_states_per_eV_per_atom_in_ranges_from_the_fermi_level": {"−1.5 to 0 eV": 0.69, "−0.3 to 0 eV": 0.4, "0 to 0.3 eV": 0.44, "0 to 1.5 eV": 0.44}, "shares_at_the_fermi_level_percent": {"Ir 5d": 87, "Sc 3d": 4, "P 3p": 1, "the rest": 7}, "states_at_the_fermi_level_per_eV_per_atom_of_its_element": {"Sc 3d": 0.084, "Ir 5d": 0.55, "P 3p": 0.051}}, "ground_state": {"method": "r²SCAN", "program": "our DFT code", "energy_above_hull_meV_per_atom": 40, "magnetic_order": "none"}, "notes_on_the_results": {"notes": ["Within 1.5 eV of the Fermi level the density of states, per eV and atom and averaged over about 0.1 eV, is highest (1.41) at the lower end of that range. Within 1.5 eV of the Fermi level it is lowest (0.11) at +0.90 eV."]}, "run_times": {"this_property": ["Our DFT code, r²SCAN single point with density of states (9 atoms, 8×8×8 k-mesh, 14×14×14 k-mesh for the density of states): 44 s on 4 vCPUs (AMD EPYC)."]}}